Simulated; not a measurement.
{"formula": "ScIr2Ga", "space_group": "P4/mmm", "property": "Bader charges", "method": {"name": "r²SCAN, with Bader's analysis of the density", "program": "our DFT code", "known_error": "In our tests on over 100 crystals, our DFT code's and VASP's mean charges of an element differed by 0.01 e in the median, and by about 0.3 e at most, in perchlorates, where our DFT code's match a calculation with all the electrons."}, "notes": ["A Bader charge is not an oxidation state: in a salt it's usually smaller, and in an alloy it also counts how the atoms share the space.", "Our own script averages the atoms' charges, and gives any maximum of the density on a bond between two like atoms of a non-metal or metalloid to those atoms.", "Electrons between the atoms, as in an electride, count as an atom's unless the density has a maximum there.", "The values leave out spin–orbit coupling."], "structure": {"cell": {"a": 3.149, "c": 6.106}, "sites": [["Sc", "1a", 0, 0, 0], ["Ir", "2h", 0.5, 0.5, 0.2646], ["Ga", "1b", 0, 0, 0.5]], "relaxed_in": "r²SCAN", "starting_structure": "a calculated one from the Open Quantum Materials Database"}, "values": {"mean_charges_e": {"Sc": 1.62, "Ir": -1.2, "Ga": 0.77}, "mean_basin_volumes_Å3": {"Sc": 9.1, "Ir": 20.4, "Ga": 10.6}}, "ground_state": {"method": "r²SCAN", "program": "our DFT code", "energy_above_hull_meV_per_atom": 53, "magnetic_order": "none"}, "notes_on_the_results": {"notes": ["The remaining notes are on the crystal's structure and ground state.", "The crystal lies 53 meV per atom above another structure of this formula, one from the Materials Project in space group Fm-3m."]}, "run_times": {"this_property": ["Our DFT code, r²SCAN single point with Bader charges (4 atoms, 3,388 k-points): 25 s on 4 vCPUs (Intel Xeon)."]}}